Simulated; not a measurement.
{"formula": "Ti2Pd9Bi", "space_group": "P4/mmm", "property": "plasma frequency and Fermi velocity", "method": {"name": "r²SCAN", "program": "The DFT code and BoltzTraP2 26.3.1", "known_error": "In our tests on 28 metals, its plasma frequencies missed the measured ones by 13% in the median and were mostly too high, most of all in the magnets Fe and FeSn, at 1.7 and 2.6 times the measured."}, "notes": ["BoltzTraP2 interpolated the bands from 300 irreducible k-points. The sums over the Fermi surface are at 300 K, without spin–orbit coupling. The plasma frequency is Drude's, unscreened. All electrons are taken to have one mean free path λ, which isn't calculated. Correlations that make electrons heavier are left out."], "values": {"plasma_frequency_eV": 2.46, "rms_fermi_velocity_1e5_m_per_s": 2.87, "resistivity_times_mean_free_path_1e-16_ohm_m2": 26.4, "lowest_plasma_frequency_eV": 1.78, "highest_plasma_frequency_eV": 2.74, "resistivity_times_mean_free_path_along_best_axis_1e-16_ohm_m2": 21.5, "resistivity_times_mean_free_path_along_worst_axis_1e-16_ohm_m2": 49.0}, "structure": {"cell": {"a": 3.957, "c": 11.952}, "sites": [["Ti", "2g", 0, 0, 0.3391], ["Pd", "1c", 0.5, 0.5, 0], ["Pd", "2e", 0, 0.5, 0.5], ["Pd", "2h", 0.5, 0.5, 0.3405], ["Pd", "4i", 0, 0.5, 0.1838], ["Bi", "1a", 0, 0, 0]], "relaxed_in": "r²SCAN", "starting_structure": "a calculated one from the Alexandria database"}, "ground_state": {"method": "r²SCAN", "program": "dft", "energy_above_hull_meV_per_atom": 13, "magnetic_order": "none"}, "notes_on_the_results": {"notes": ["The plasma frequency is 2.74 eV in the ab plane and 1.78 along c, with a root mean square of 2.46. On their own k-mesh, these sums have 0.44 states per eV and atom at the Fermi level.", "The resistivity times λ is 21.5 × 10⁻¹⁶ Ω m² in the ab plane and 49.0 along c, with a harmonic mean of 26.4."]}, "run_times": {"this_property": ["r²SCAN single point with band energies (12 atoms, 256 k-points, bands at 56 k-points): 24 s on 4 vCPUs (AMD EPYC).", "r²SCAN single point with band energies, 4 runs (12 atoms, 256 k-points): from 13 s (bands at 126 k-points) to 29 s (bands at 320 k-points) on 16 vCPUs, summing to 91 s.", "BoltzTraP2, band interpolation and Boltzmann transport, 3 runs (12 atoms): from 3 s (9 bands, 56 irreducible k-points) to 3 s (8 bands, 300 irreducible k-points) on 4 vCPUs (AMD EPYC), summing to 9 s.", "Together these used 26 vCPU-minutes."]}}